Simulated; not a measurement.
{"title": "First ligand exchange, on hydroxylated α-Al₂O₃(0001), with 15.3 bridging OH per nm²: Al₂Me₆ binds at O–H and loses Me as CH₄", "sort": "first ligand exchange", "process": "Steps of this sort occur in a precursor's half-cycle of atomic layer deposition. These molecules and this surface are one of many combinations that were calculated for comparison, and need not be a working process.", "equation": "O–H* + Al₂Me₆ → O–Al₂Me₅* + CH₄", "notation": "A star marks what is bound to the surface. Me is methyl.", "surface": "hydroxylated α-Al₂O₃(0001), with 15.3 bridging OH per nm²", "molecules": ["Al₂Me₆, trimethylaluminium dimer", "CH₄, methane"], "series": [{"series": "on several surfaces: Al₂Me₆ binds at X–H and loses Me as CH₄", "what_changes": "the surface", "here": "hydroxylated α-Al₂O₃(0001), with 15.3 bridging OH per nm²"}, {"series": "on hydroxylated α-Al₂O₃(0001), with 15.3 bridging OH per nm²: Al₂L₆ binds at O–H and loses L as HL", "what_changes": "the ligand L", "here": "Me"}, {"series": "on hydroxylated α-Al₂O₃(0001), with 15.3 bridging OH per nm²: a precursor of Al binds at O–H and loses Me as CH₄", "what_changes": "the rest of the precursor", "here": "Al₂Me₆"}], "method": {"slab": "The slab was cut from the bulk crystal, with 4 Al–O₃–Al layers, of which the lowest is held. Each outer Al was replaced by three H. Its back is bare and relaxed. The cell has r²SCAN+rVV10's own lattice constants. For this record DFT relaxed all but the 35 held atoms of the slab's 154 (Al₄₉H₂₁O₈₄), in a periodic cell of 12.58 by 12.58 Å at 120° (1.37 nm²) that is 27.5 Å high. Any DFT that went into making the slab beforehand, as for its lattice constants, was done in our DFT code, another plane-wave PAW code.", "dft": "Plane-wave PAW DFT in VASP 6.6.1, with a cutoff of 500 eV, the Γ point alone, Gaussian smearing of 0.01 eV and a dipole correction. Each gas is one molecule in a box, at the same cutoff. The PAW datasets are VASP's Al, C_GW_new, H_GW and O_GW_new, whose projectors are applied in real space on slabs. Structures were converged on r²SCAN+rVV10's own forces, to 0.03 eV/Å unless a doubt says otherwise, by our optimiser, in which a learned potential only chooses the next point. Each energy is then a single point from a fresh start, with its total moment held at a whole number. Where a closed shell on a slab had orbitals that polarise easily, or a narrow gap, a start with opposed moments was tried too, and a triplet if that won, if the gap was narrow or, in r²SCAN+rVV10, if one atom had filled and empty levels close together. A molecule with a small gap was tried at other total moments. Other methods began from r²SCAN+rVV10's moments, and on a slab kept an open shell's total. The lowest state is given, and that search can miss a lower one. The values in HSE06-D3(BJ), rev-vdW-DF2 and RPBE are such single points on r²SCAN+rVV10's structures, and not those methods' own minima or saddles. RPBE has no dispersion term, so can put a state that dispersion binds, as it does a large adsorbed molecule, far too high. Short launches in RPBE start each run, seed its spins, and print the charges of r²SCAN+rVV10's orbitals, which they then hold still. Their energies and forces, of which VASP can warn, aren't used.", "search": "Paths were searched with the potential PET-MAD (PET-MAD-S 1.6, learned from r²SCAN without spin), with D3(BJ) added. From 28 choices of reacting atoms it relaxed 195 poses with the bonds half made, tried to climb from 33 of them to saddles, and drove the bonds from 20 other starts, and found 8 paths, repeats included. The choices were of these sorts: at an OH bonded to two Al, with that group's own hydrogen; at an OH bonded to two Al, with the proton of a neighbour, an OH bonded to two Al; at an OH bonded to two Al, with that group's own hydrogen, from a start that also touches an OH bonded to two Al. A second learned potential made 148 further searches for saddles and relaxed 200 poses of the adsorbed gas. 10 of the lowest paths were then tried in DFT. The record gives one that runs downhill from the gas if there is one, and otherwise the lowest, preferring those without side reactions. Each saddle has a negative curvature in DFT, and was followed down on both sides. A lower path, or another reaction altogether, may exist. Any barrier between the gas and the path's start wasn't searched for in DFT.", "zero_point_terms": "They are harmonic, from the vibrations of 19 atoms at and around the reacting bonds, with all the others held. Each is for r²SCAN+rVV10's own states, and needn't suit a method whose value is between others. None is given for a value whose free molecule isn't wholly among those atoms. DFT's are from central differences of 0.03 Å, which soften the turning of an X–H, so that a free H₂'s or HF's reads up to about 200i cm⁻¹. "}, "known_errors": ["This sort of step missed our check against measurements. Against 4 measured apparent activation energies, of silanes with silica's OH and of water with Al–CH₃, with zero-point terms added, r²SCAN+rVV10 was off by 0.27 eV on average (31% of their mean size), and too low in 2. On the same structures the error was 0.26 eV (30%) in HSE06-D3(BJ), 0.28 eV (33%) in rev-vdW-DF2, 0.48 eV (56%) in RPBE. Of 5 differences over 0.3 eV between those cases, r²SCAN+rVV10 had the right sign in 3, and was off by 0.45 eV (55%) on average. One reference was measured in supercritical CO₂, and one is our slope through two measured rates. No barrier of a metal precursor, or on a nitride, was checked. As a rough test of energies, one molecule's ligand exchanges in r²SCAN+rVV10 released this share of a whole cycle's measured heat, which includes the film's condensation: 72% for Al₂O₃. These checks, and any counts of repeated searches, are from calculations in our DFT code, another code. On our DFT code's structures for 81 cases, VASP's barriers and energies differed from that code's by a mean 0.016 eV in r²SCAN+rVV10 (1.4% of their mean size), by 0.009 eV or less in HSE06-D3(BJ) and RPBE (under 1%), and by 0.031 eV in rev-vdW-DF2 (3%). In the 38 quickest of 64 cases that were repeated whole, r²SCAN+rVV10's values differed by a median 0.013 eV (1%). But three of those searches ended with another path or site, and had values up to fourfold, or 1.5 eV, apart.", "In 97 random steps of this kind, searched with one potential, a second search with twice the tries found a path more than 0.1 eV lower, or one with no barrier, in 16, where barriers averaged 0.9 eV. Three slower ones hadn't ended, and neither search can find a mechanism that wasn't among its routes.", "In our DFT code, a finer k-mesh moved barriers and reaction energies by under 0.01 eV on average (under 1%), and by 0.17 eV at most.", "Energies are electronic ones, extrapolated to no smearing, with no zero-point, thermal or entropy terms and no spin–orbit coupling. They hold for this slab and coverage, and the slab's size wasn't varied for this case."], "reacting_bonds": {"site_and_mechanism": "at an OH bonded to two Al, with the proton of a neighbour, an OH bonded to two Al", "bonds_to_form": ["H135–C156", "Al155–O128"], "bonds_to_break": ["O114–H135", "Al155–C156"], "bonds_free_to_break_or_stay": ["Al155–C164"]}, "outcome": "Two saddles were found on the path.", "values": [{"quantity": "barrier", "definition": "The energy of saddle 2 less that of intermediate 2. It's the path's largest rise from a minimum to a later saddle.", "eV": {"r²SCAN+rVV10": 0.81, "HSE06-D3(BJ)": 0.86, "rev-vdW-DF2": 0.8, "RPBE": 1.01}, "agreement": "The slab's 3 methods with dispersion span 0.06 eV, or 7% of r²SCAN+rVV10's value.", "zero_point_term_to_add_eV": {"r²SCAN+rVV10": -0.13}}, {"quantity": "saddle's energy from the gas", "definition": "The energy of saddle 1 less that of the reactants apart. It's negative where the saddle lies below the gas's level. In RPBE, another of the path's saddles or minima gives a larger value, which is the one given.", "eV": {"r²SCAN+rVV10": -0.27, "HSE06-D3(BJ)": -0.39, "rev-vdW-DF2": -0.2, "RPBE": 1.2}, "agreement": "The slab's 3 methods with dispersion agree on the sign, and span 0.19 eV, or 70% of r²SCAN+rVV10's value. RPBE, without dispersion, has the opposite sign to r²SCAN+rVV10."}, {"quantity": "reverse barrier", "definition": "The energy of saddle 1 less that of the path's end. It's the largest such rise on the way back from the path's end. In RPBE, another of the path's saddles or minima gives a larger value, which is the one given.", "eV": {"r²SCAN+rVV10": 2.2, "HSE06-D3(BJ)": 2.26, "rev-vdW-DF2": 2.16, "RPBE": 2.24}, "agreement": "The slab's 3 methods with dispersion span 0.10 eV, or 5% of r²SCAN+rVV10's value.", "zero_point_term_to_add_eV": {"r²SCAN+rVV10": 0.01}}, {"quantity": "largest rise", "definition": "Each method's own largest rise from one state to a later one, between the reactants and the products, among the states that it calculated. In r²SCAN+rVV10 it's from intermediate 2 to saddle 2.", "eV": {"r²SCAN+rVV10": 0.81, "HSE06-D3(BJ)": 0.86, "rev-vdW-DF2": 0.8, "RPBE": 1.2}, "agreement": "The slab's 3 methods with dispersion span 0.06 eV, or 7% of r²SCAN+rVV10's value.", "zero_point_term_to_add_eV": {"r²SCAN+rVV10": -0.13}}, {"quantity": "adsorption energy", "definition": "The energy of intermediate 2 less that of the reactants apart. It's negative where the gas binds. But that state lies past the path's highest saddle, so it isn't the one in which the gas first binds. The value includes a change in the gas, in which Al155–C164 parted. Only places near the reacting sites were searched.", "eV": {"r²SCAN+rVV10": -1.31, "HSE06-D3(BJ)": -1.5, "rev-vdW-DF2": -1.21, "RPBE": 0.18}, "agreement": "The slab's 3 methods with dispersion agree on the sign, and span 0.29 eV, or 22% of r²SCAN+rVV10's value. RPBE, without dispersion, has the opposite sign to r²SCAN+rVV10."}, {"quantity": "reaction energy", "definition": "The energy of the products apart less that of the reactants apart. It's negative where the step releases energy. The surface after was relaxed from this path's end, and may not be in its lowest form.", "eV": {"r²SCAN+rVV10": -2.23, "HSE06-D3(BJ)": -2.4, "rev-vdW-DF2": -2.15, "RPBE": -1.16}, "agreement": "The slab's 3 methods with dispersion agree on the sign, and span 0.25 eV, or 11% of r²SCAN+rVV10's value. RPBE, without dispersion, has the same sign as r²SCAN+rVV10."}, {"quantity": "reaction energy to the lowest product found", "definition": "The same equation's energy, to the lowest product of a separate search over sites and conformers, which a learned potential proposed and DFT relaxed. No path to that product was calculated. This case's series take this value. Its route or site, before it relaxed: at an OH bonded to two Al, with the proton of a neighbour, an OH bonded to two Al. In it O124 is bonded to H151, Al168, Al110 and Al103; O128 is bonded to Al109, Al155 and Al100; H151 is bonded to O124; Al155 is bonded to O128, C177, C156 and C160; Al168 is bonded to O131, O124, C173 and C169. It's the lower of the two in r²SCAN+rVV10, but in RPBE the product of the plain reaction energy lies lower.", "eV": {"r²SCAN+rVV10": -2.37, "HSE06-D3(BJ)": -2.51, "rev-vdW-DF2": -2.25, "RPBE": -0.57}, "agreement": "The slab's 3 methods with dispersion agree on the sign, and span 0.26 eV, or 11% of r²SCAN+rVV10's value. RPBE, without dispersion, has the same sign as r²SCAN+rVV10."}, {"quantity": "reaction energy before anything leaves", "definition": "The energy of the path's end less that of the reactants apart.", "eV": {"r²SCAN+rVV10": -2.47, "HSE06-D3(BJ)": -2.65, "rev-vdW-DF2": -2.36, "RPBE": -1.04}, "agreement": "The slab's 3 methods with dispersion agree on the sign, and span 0.29 eV, or 12% of r²SCAN+rVV10's value. RPBE, without dispersion, has the same sign as r²SCAN+rVV10."}, {"quantity": "desorption energy of what leaves", "definition": "The energy of the products apart less that of the path's end. It includes the surface's relaxation afterwards, and no barrier to it was searched for.", "eV": {"r²SCAN+rVV10": 0.24, "HSE06-D3(BJ)": 0.25, "rev-vdW-DF2": 0.21, "RPBE": -0.12}, "agreement": "The slab's 3 methods with dispersion agree on the sign, and span 0.04 eV, or 17% of r²SCAN+rVV10's value. RPBE, without dispersion, has the opposite sign to r²SCAN+rVV10.", "zero_point_term_to_add_eV": {"r²SCAN+rVV10": -0.03}}], "rate_constants": {"about": "log₁₀ of rates in s⁻¹ over one saddle at one site, by harmonic transition-state theory. Each takes its method's energies, and r²SCAN+rVV10's quantum vibrations of the atoms that the zero-point terms cover, with those under 50 cm⁻¹ raised to that. The spread is that of the methods with dispersion. It isn't the whole error, since tunnelling, other paths, anharmonic motion and the other atoms' entropy are left out. None is given where a barrier is too low for the theory, or from a molecule that the method binds by under 3kT. They haven't been checked against measurements, and aren't rates of growth or etching.", "tables": [{"of": "From intermediate 2 over saddle 2. The molecule can desorb instead, so this doesn't rank gases by how readily they react.", "rates": [{"celsius": 100, "log10_per_second": {"r²SCAN+rVV10": 3.7, "HSE06-D3(BJ)": 3.1, "rev-vdW-DF2": 3.8, "RPBE": null}, "spread_in_decades": 0.7}, {"celsius": 200, "log10_per_second": {"r²SCAN+rVV10": 5.7, "HSE06-D3(BJ)": 5.2, "rev-vdW-DF2": 5.8, "RPBE": null}, "spread_in_decades": 0.6}, {"celsius": 300, "log10_per_second": {"r²SCAN+rVV10": 7.0, "HSE06-D3(BJ)": 6.6, "rev-vdW-DF2": 7.1, "RPBE": null}, "spread_in_decades": 0.5}, {"celsius": 400, "log10_per_second": {"r²SCAN+rVV10": 8.0, "HSE06-D3(BJ)": 7.6, "rev-vdW-DF2": 8.0, "RPBE": null}, "spread_in_decades": 0.4}]}, {"of": "Backwards from the path's end over saddle 1. The molecule can desorb instead, so this doesn't rank gases by how readily they react. In RPBE another saddle or minimum gives a larger rise, so there the step is probably slower.", "rates": [{"celsius": 100, "log10_per_second": {"r²SCAN+rVV10": -18.9, "HSE06-D3(BJ)": -19.6, "rev-vdW-DF2": -18.4, "RPBE": null}, "spread_in_decades": 1.2}, {"celsius": 200, "log10_per_second": {"r²SCAN+rVV10": -12.6, "HSE06-D3(BJ)": -13.2, "rev-vdW-DF2": -12.2, "RPBE": null}, "spread_in_decades": 1.0}, {"celsius": 300, "log10_per_second": {"r²SCAN+rVV10": -8.6, "HSE06-D3(BJ)": -9.0, "rev-vdW-DF2": -8.2, "RPBE": null}, "spread_in_decades": 0.8}, {"celsius": 400, "log10_per_second": {"r²SCAN+rVV10": -5.7, "HSE06-D3(BJ)": -6.1, "rev-vdW-DF2": -5.4, "RPBE": null}, "spread_in_decades": 0.7}]}]}, "notes": ["Where two minima follow each other on the path, the saddle between them wasn't located. They can differ in conformation or in bonding.", "HSE06-D3(BJ)'s exact exchange is on VASP's coarser grid (PRECFOCK = Fast). "], "states": {"about": "All of these are r²SCAN+rVV10's, unless a key names another method. An atom's number is its place in the cell, and a bonded neighbour is any atom within about 1.3 times the sum of the covalent radii, which at a saddle can be a mere contact. Energies count from the surface before the step, with any arriving gas far away. An imaginary wavenumber is from DFT's curvature along a direction that the optimiser's model gave, so its size is roughly a lower limit. Stiff vibrations are the harmonic ones above 1300 cm⁻¹, of the atoms around the reacting bonds alone. A slab's gap and edges are those of the whole thin slab at its k-points, surface states and underside included, so they aren't the material's own. Where a molecule has no bound empty level, its LUMO is a state of its box. The dipole is the whole cell's, and is positive where its positive end is on top. Bader's charges are from VASP's smooth valence density, in basins that critic2 found, and in tests lay up to 0.23 e from those of our DFT code (about 6% of Si's, and 10% of H's). ", "in_order": [{"state": "the surface before the step", "is": "a minimum", "lengths_Å": {"O114–H135": 0.96}, "stiff_vibrations_per_cm": [3584, 3805], "bonded_neighbours_Å": {"O114": "H135 0.96, Al110 1.83, Al100 1.94", "O128": "H151 0.97, Al109 1.82, Al100 1.92", "H135": "O114 0.96"}, "bader_charges_e": {"O114": -1.45, "O128": -1.52, "H135": 0.61}, "gap_eV": {"r²SCAN+rVV10": 4.96, "HSE06-D3(BJ)": 5.6}, "band_edges_from_the_vacuum_eV": {"r²SCAN+rVV10": {"highest_filled": -5.57, "lowest_empty": -0.6}, "HSE06-D3(BJ)": {"highest_filled": -6.36, "lowest_empty": -0.76}}, "dipole_e_Å": 0.85}, {"state": "the arriving gas", "is": "a molecule of Al₂C₆H₁₈", "lengths_Å": {"Al155–C156": 1.95, "Al155–C164": 2.13}, "bonded_neighbours_Å": {"Al155": "C156 1.95, C160 1.96, C164 2.13, C177 2.13", "C156": "H157 1.10, H158 1.10, H159 1.10, Al155 1.95", "C164": "H166 1.09, H165 1.10, H167 1.10, Al168 2.12, Al155 2.13"}, "bader_charges_e": {"Al155": 2.29, "C156": -0.6, "C164": -0.87}, "homo_lumo_gap_eV": {"r²SCAN+rVV10": 6.06, "HSE06-D3(BJ)": 6.38}}, {"state": "the path's start", "is": "a minimum", "energy_eV": -0.63, "lengths_Å": {"H135–C156": 2.57, "Al155–O128": 3.72, "O114–H135": 0.96, "Al155–C156": 1.96, "Al155–C164": 2.13}, "bonded_neighbours_Å": {"O114": "H135 0.96, Al110 1.82, Al100 1.93", "O128": "H151 0.98, Al109 1.82, Al100 1.94", "H135": "O114 0.96", "Al155": "C156 1.96, C160 1.97, C177 2.12, C164 2.13", "C156": "H157 1.10, H158 1.10, H159 1.10, Al155 1.96", "C164": "H166 1.09, H165 1.10, H167 1.10, Al168 2.12, Al155 2.13"}, "bader_charges_e": {"O114": -1.46, "O128": -1.52, "H135": 0.62, "Al155": 2.3, "C156": -0.71, "C164": -0.86, "sum over the atoms from the gas": 0.01}, "gap_eV": {"r²SCAN+rVV10": 4.8, "HSE06-D3(BJ)": 5.46}, "dipole_e_Å": 0.83}, {"state": "saddle 1", "is": "a saddle", "energy_eV": -0.27, "lengths_Å": {"H135–C156": 2.21, "Al155–O128": 2.67, "O114–H135": 0.96, "Al155–C156": 1.97, "Al155–C164": 2.69}, "angles_deg": {"O114–H135–C156": 170, "Al155–C156–H135": 89, "C156–Al155–O128": 97, "C164–Al155–O128": 169}, "bonded_neighbours_Å": {"O114": "H135 0.96, Al110 1.82, Al100 1.90", "O128": "H151 0.98, Al109 1.86, Al100 2.01", "H135": "O114 0.96", "Al155": "C160 1.97, C156 1.97, C177 2.05", "C156": "H158 1.10, H157 1.10, H159 1.10, Al155 1.97", "C164": "H167 1.09, H166 1.10, H165 1.10, Al168 2.00"}, "bader_charges_e": {"O114": -1.48, "O128": -1.53, "H135": 0.64, "Al155": 2.28, "C156": -0.68, "C164": -0.72}, "gap_eV": {"r²SCAN+rVV10": 5.02, "HSE06-D3(BJ)": 5.58}, "dipole_e_Å": 0.31}, {"state": "intermediate 1", "is": "a minimum", "energy_eV": -1.29, "lengths_Å": {"H135–C156": 2.02, "Al155–O128": 1.91, "O114–H135": 0.96, "Al155–C156": 2.0, "Al155–C164": 5.12}}, {"state": "intermediate 2", "is": "a minimum", "energy_eV": -1.31, "lengths_Å": {"H135–C156": 2.82, "Al155–O128": 3.21, "O114–H135": 0.99, "Al155–C156": 1.99, "Al155–C164": 5.25}, "bonded_neighbours_Å": {"O114": "H135 0.99, Al110 1.90, Al155 1.92, Al100 2.21", "O128": "H151 0.97, Al109 1.83, Al100 1.89", "H135": "O114 0.99", "Al155": "O114 1.92, C156 1.99, C160 1.99, C177 2.02", "C156": "H157 1.10, H159 1.10, H158 1.10, Al155 1.99", "C164": "H167 1.10, H165 1.10, H166 1.10, Al168 1.98"}, "bader_charges_e": {"O114": -1.55, "O128": -1.52, "H135": 0.66, "Al155": 2.34, "C156": -0.62, "C164": -0.62}, "gap_eV": {"r²SCAN+rVV10": 4.9, "HSE06-D3(BJ)": 5.53}, "dipole_e_Å": -0.1, "other_bonds_since_the_reactants": "O114–Al155 formed"}, {"state": "saddle 2", "is": "a saddle", "energy_eV": -0.5, "lengths_Å": {"H135–C156": 1.56, "Al155–O128": 2.07, "O114–H135": 1.11, "Al155–C156": 2.21, "Al155–C164": 5.21}, "angles_deg": {"O114–H135–C156": 155, "Al155–C156–H135": 56, "C156–Al155–O128": 153, "C164–Al155–O128": 103}, "imaginary_wavenumber_per_cm": 812, "bonded_neighbours_Å": {"O114": "H135 1.11, Al110 1.84, Al155 1.93, Al100 1.98", "O128": "H151 0.99, Al109 1.88, Al100 2.06, Al155 2.07", "H135": "O114 1.11, Al155 1.87", "Al155": "H135 1.87, O114 1.93, O128 2.07, C160 2.00, C177 2.02, C156 2.21", "C156": "H159 1.10, H157 1.10, H158 1.10, Al155 2.21", "C164": "H165 1.10, H166 1.10, H167 1.10, Al168 1.98"}, "bader_charges_e": {"O114": -1.57, "O128": -1.55, "H135": 0.55, "Al155": 2.38, "C156": -0.58, "C164": -0.56}, "gap_eV": {"r²SCAN+rVV10": 4.68, "HSE06-D3(BJ)": 5.24}, "dipole_e_Å": -0.06, "other_bonds_since_the_reactants": "O114–Al155 formed"}, {"state": "the path's end", "is": "a minimum", "energy_eV": -2.47, "lengths_Å": {"H135–C156": 1.09, "Al155–O128": 1.87, "O114–H135": 3.2, "Al155–C156": 3.69, "Al155–C164": 5.25}, "bonded_neighbours_Å": {"O114": "Al155 1.77, Al110 1.81, Al100 1.90", "O128": "H151 1.00, Al155 1.87, Al109 1.88, Al100 2.30", "H135": "C156 1.09", "Al155": "O114 1.77, O128 1.87, C160 2.00, C177 2.02", "C156": "H157 1.09, H159 1.09, H158 1.09, H135 1.09", "C164": "H165 1.10, H166 1.10, H167 1.10, Al168 1.98"}, "bader_charges_e": {"O114": -1.65, "O128": -1.57, "H135": 0.0, "Al155": 2.38, "C156": -0.05, "C164": -0.61}, "gap_eV": {"r²SCAN+rVV10": 5.0, "HSE06-D3(BJ)": 5.58}, "dipole_e_Å": 0.13, "other_bonds_since_the_reactants": "O114–Al155 formed"}, {"state": "the surface after the step", "is": "a minimum", "lengths_Å": {"Al155–O128": 1.87, "Al155–C164": 5.25}, "stiff_vibrations_per_cm": [1442, 1467, 2981, 3055, 3068, 3209], "bonded_neighbours_Å": {"O114": "Al155 1.77, Al110 1.81, Al100 1.90", "O128": "H151 1.00, Al155 1.87, Al109 1.88, Al100 2.31", "Al155": "O114 1.77, O128 1.87, C160 1.99, C177 2.02", "C164": "H166 1.10, H165 1.10, H167 1.10, Al168 1.98"}, "bader_charges_e": {"O114": -1.65, "O128": -1.57, "Al155": 2.38, "C164": -0.62}, "gap_eV": {"r²SCAN+rVV10": 4.99, "HSE06-D3(BJ)": 5.59}, "band_edges_from_the_vacuum_eV": {"r²SCAN+rVV10": {"highest_filled": -6.26, "lowest_empty": -1.27}, "HSE06-D3(BJ)": {"highest_filled": -6.87, "lowest_empty": -1.28}}, "dipole_e_Å": 0.11, "other_bonds_since_the_reactants": "O114–Al155 formed"}, {"state": "the leaving gas", "is": "a molecule of CH₄", "lengths_Å": {"H135–C156": 1.09}, "bonded_neighbours_Å": {"H135": "C156 1.09", "C156": "H158 1.09, H135 1.09, H157 1.09, H159 1.09"}, "bader_charges_e": {"H135": -0.05, "C156": 0.07}, "homo_lumo_gap_eV": {"r²SCAN+rVV10": 9.68, "HSE06-D3(BJ)": 10.15}}]}, "structures": {"about": "Positions in Å of the reacting groups and the atoms that hold them, with the vacuum along +z. The slab is periodic in its plane, so two bonded atoms may be printed a cell apart. The minima and saddles are r²SCAN+rVV10's.", "the path's start": "Al100 1.80 5.19 11.39; Al109 3.58 3.13 11.71; Al110 2.67 7.80 11.72; O114 1.54 6.67 12.59; O128 3.17 4.64 12.64; H135 1.90 6.42 13.45; H151 3.93 5.26 12.65; Al155 2.39 4.48 16.27; C156 2.92 6.31 15.81; H157 3.55 6.76 16.58; H158 3.51 6.29 14.89; H159 2.08 7.00 15.64; C160 0.70 3.61 15.74; H161 -0.07 4.32 15.43; H162 0.28 3.06 16.59; H163 0.82 2.88 14.93; C164 2.48 4.42 18.40; H165 2.27 3.71 19.21; H166 3.13 5.20 18.80; H167 1.49 4.88 18.26; Al168 3.78 2.87 17.73; C169 2.89 1.14 17.90; H170 1.93 1.10 17.37; H171 2.69 0.87 18.94; H172 3.51 0.33 17.49; C173 5.49 3.27 18.59; H174 6.28 2.58 18.26; H175 5.83 4.28 18.39; H176 5.42 3.16 19.68; C177 4.05 3.31 15.67; H178 3.58 3.58 14.70; H179 4.24 2.23 15.54; H180 5.01 3.83 15.67", "saddle 1": "Al100 1.77 5.19 11.40; Al109 3.58 3.13 11.73; Al110 2.67 7.80 11.72; O114 1.52 6.67 12.56; O128 3.17 4.64 12.74; H135 1.77 6.49 13.47; H151 3.89 5.30 12.66; Al155 2.91 4.58 15.40; C156 2.27 6.43 15.63; H157 2.43 6.69 16.68; H158 2.77 7.21 15.05; H159 1.19 6.55 15.46; C160 1.61 3.10 15.38; H161 0.71 3.48 15.89; H162 1.96 2.25 15.98; H163 1.30 2.72 14.41; C164 3.00 4.11 18.04; H165 2.78 3.33 18.78; H166 3.33 4.99 18.62; H167 2.02 4.36 17.64; Al168 4.64 3.33 17.19; C169 4.61 1.51 16.42; H170 4.18 1.43 15.41; H171 4.06 0.80 17.05; H172 5.64 1.13 16.34; C173 6.22 3.76 18.27; H174 7.16 3.48 17.77; H175 6.30 4.82 18.53; H176 6.20 3.20 19.22; C177 4.95 4.68 15.46; H178 4.88 5.14 14.46; H179 5.77 3.96 15.33; H180 5.32 5.49 16.10", "saddle 2": "Al100 1.77 5.19 11.34; Al109 3.58 3.12 11.73; Al110 2.71 7.80 11.72; O114 1.71 6.61 12.71; O128 3.23 4.68 12.71; H135 1.16 6.99 13.61; H151 4.04 5.23 12.60; Al155 2.32 5.68 14.29; C156 0.90 7.14 15.14; H157 1.19 6.79 16.14; H158 1.12 8.22 15.14; H159 -0.19 7.01 15.09; C160 1.54 4.10 15.24; H161 1.84 4.28 16.28; H162 1.94 3.12 14.97; H163 0.45 4.00 15.29; C164 6.04 8.99 15.82; H165 6.61 9.63 16.51; H166 6.59 8.97 14.88; H167 5.08 9.51 15.66; Al168 5.89 7.14 16.52; C169 5.25 6.87 18.36; H170 4.33 7.43 18.57; H171 6.00 7.22 19.09; H172 5.06 5.82 18.60; C173 7.30 5.97 15.77; H174 7.07 4.90 15.77; H175 7.44 6.31 14.74; H176 8.26 6.09 16.29; C177 3.96 6.31 15.28; H178 3.91 5.79 16.23; H179 3.83 7.39 15.42; H180 4.86 6.06 14.71", "the path's end": "Al100 1.74 5.23 11.32; Al109 3.58 3.10 11.73; Al110 2.67 7.76 11.75; O114 1.70 6.55 12.69; O128 3.36 4.61 12.83; H135 1.29 8.70 15.02; H151 4.23 5.08 12.71; Al155 2.44 5.69 14.05; C156 0.48 8.35 15.67; H157 0.88 8.08 16.65; H158 -0.26 9.15 15.81; H159 0.00 7.48 15.22; C160 1.20 4.73 15.28; H161 1.38 5.14 16.28; H162 1.40 3.66 15.35; H163 0.12 4.84 15.12; C164 6.06 9.08 15.80; H165 6.66 9.70 16.48; H166 6.63 8.97 14.87; H167 5.15 9.66 15.59; Al168 5.76 7.28 16.58; C169 4.98 7.15 18.37; H170 4.06 7.74 18.48; H171 5.68 7.53 19.13; H172 4.74 6.12 18.66; C173 7.10 5.96 15.98; H174 6.78 4.91 16.06; H175 7.33 6.16 14.92; H176 8.04 6.04 16.53; C177 3.84 6.49 15.27; H178 3.77 5.93 16.21; H179 3.60 7.55 15.44; H180 4.80 6.34 14.77"}, "run_times": ["search for the step's paths with the learned potential PET-MAD and D3(BJ) (180 atoms): 13,036 s on 16 vCPUs (AMD EPYC).", "first guesses at the step's saddles with the learned potential PET-MAD and D3(BJ) (180 atoms): 1,237 s on 16 vCPUs (AMD EPYC).", "searches for saddles and their ends with a learned potential, and not DFT, 3 runs (180 atoms): 24 to 544 s each on one shared H100.", "turning groups about their bonds, with no energies: 4 s on 4 vCPUs (AMD EPYC).", "relaxations with a learned potential, and not DFT, 2 runs (175 to 180 atoms): 42 to 60 s each on one shared H100.", "checks of the proposed structures with the learned potential PET-MAD and D3(BJ), 2 runs (180 atoms): 135 to 578 s each on 8 vCPUs (AMD EPYC, Intel Xeon).", "r²SCAN+rVV10 relaxation in VASP, with the learned potential PET-MAD choosing the steps, 10 runs (154 to 180 atoms): 339 to 1,268 s each on 32 vCPUs (AMD EPYC, Intel Xeon).", "r²SCAN+rVV10 single point in VASP, after a rough start in RPBE, 16 runs (154 to 180 atoms): 286 to 533 s each on 32 vCPUs (AMD EPYC, Intel Xeon).", "r²SCAN+rVV10 relaxation of a molecule in VASP, with the learned potential PET-MAD choosing the steps, 3 runs (5 to 26 atoms): 79 to 534 s each on 8 vCPUs (AMD EPYC, Intel Xeon).", "r²SCAN+rVV10 single point of a molecule in VASP, after a rough start in RPBE, 3 runs (5 to 26 atoms): 81 to 255 s each on 8 vCPUs (AMD EPYC, Intel Xeon).", "r²SCAN+rVV10 search for saddles and their ends in VASP, with the learned potential PET-MAD choosing the steps (180 atoms): 23,277 s on 32 vCPUs (AMD EPYC).", "search for the lowest product with the learned potential PET-MAD and D3(BJ) (180 atoms): 794 s on 16 vCPUs (AMD EPYC).", "relaxations with the learned potential PET-MAD and D3(BJ) (175 atoms): 513 s on 16 vCPUs (AMD EPYC).", "rev-vdW-DF2 single point in VASP, after a rough start in RPBE, 8 runs (154 to 180 atoms): 278 to 474 s each on 16 vCPUs (AMD EPYC, Intel Xeon).", "RPBE single point in VASP, after a rough start in RPBE, 8 runs (154 to 180 atoms): 256 to 526 s each on 16 vCPUs (AMD EPYC, Intel Xeon).", "HSE06-D3(BJ) single point in VASP, after a rough start in RPBE, 8 runs (154 to 180 atoms): 426 to 1,422 s each on 32 vCPUs (AMD EPYC, Intel Xeon).", "rev-vdW-DF2 single point of a molecule in VASP, after a rough start in RPBE, 2 runs (5 to 26 atoms): 29 to 92 s each on 8 vCPUs (AMD EPYC, Intel Xeon).", "RPBE single point of a molecule in VASP, after a rough start in RPBE, 2 runs (5 to 26 atoms): 16 to 89 s each on 8 vCPUs (AMD EPYC).", "HSE06-D3(BJ) single point of a molecule in VASP, after a rough start in RPBE, 2 runs (5 to 26 atoms): 23 to 302 s each on 8 vCPUs (AMD EPYC).", "r²SCAN+rVV10 force constants by finite differences in VASP, 7 runs (154 to 180 atoms): 3,928 to 15,862 s each on 32 vCPUs (AMD EPYC, Intel Xeon).", "r²SCAN+rVV10 force constants by finite differences in VASP, 2 runs (5 to 26 atoms): 497 to 7,636 s each on 8 vCPUs (AMD EPYC)."]}